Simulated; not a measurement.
{"formula": "La2Cu4AsP3", "space_group": "P-4m2", "property": "electric field gradients and quadrupole couplings", "method": {"name": "r²SCAN", "program": "dft", "known_error": "In our tests on 74 crystals, 83 quadrupole couplings of various elements lay typically 10% from the measured ones, and within 25% four times in five, though small ones can be far off."}, "notes": ["The gradients are for atoms at rest. Vzz is the tensor's principal value of largest size. A coupling is the size of eQVzz/h, for the isotope's tabulated quadrupole moment Q (Stone, IAEA, INDC(NDS)-0833, 2021). A site's number counts its element's sites in the structure's order."], "caution": "Some of these results are doubtful; see the notes after them.", "values": {"sites": {"La": {"Vzz_1e21_V_per_m2": 0.93, "asymmetry": 0.17, "isotope": "139La", "quadrupole_coupling_size_MHz": 4.65, "highest_NQR_line_MHz": 0.994}, "Cu1": {"Vzz_1e21_V_per_m2": 0.39, "asymmetry": 0.0, "Vzz_axis": "along c", "isotope": "63Cu", "quadrupole_coupling_size_MHz": 2.06, "highest_NQR_line_MHz": 1.03}, "Cu2": {"Vzz_1e21_V_per_m2": 0.38, "asymmetry": 0.0, "Vzz_axis": "along c", "isotope": "63Cu", "quadrupole_coupling_size_MHz": 2.0, "highest_NQR_line_MHz": 1.0}, "Cu3": {"Vzz_1e21_V_per_m2": -1.18, "asymmetry": 0.23, "Vzz_axis": "along c (towards a neighbouring P)", "isotope": "63Cu", "quadrupole_coupling_size_MHz": 6.27, "highest_NQR_line_MHz": 3.16}, "As": {"Vzz_1e21_V_per_m2": -14.4, "asymmetry": 0.0, "isotope": "75As", "quadrupole_coupling_size_MHz": 108, "highest_NQR_line_MHz": 54.0}, "P1": {"Vzz_1e21_V_per_m2": -5.83, "asymmetry": 0.0}, "P2": {"Vzz_1e21_V_per_m2": 0.33, "asymmetry": 0.16}}}, "structure": {"cell": {"a": 4.276, "c": 9.389}, "sites": [["La", "2g", 0, 0.5, 0.2494], ["Cu", "1a", 0, 0, 0], ["Cu", "1b", 0.5, 0.5, 0], ["Cu", "2g", 0, 0.5, 0.6236], ["As", "1c", 0.5, 0.5, 0.5], ["P", "1d", 0, 0, 0.5], ["P", "2g", 0, 0.5, 0.8698]], "relaxed_in": "r²SCAN", "starting_structure": "a calculated one from the Alexandria database"}, "ground_state": {"method": "r²SCAN", "program": "dft", "energy_above_hull_meV_per_atom": 47, "magnetic_order": "none"}, "notes_on_the_results": {"notes": ["At Cu1, a coarser mesh of k-points changes the gradient by 5%.", "At Cu2, a coarser mesh of k-points changes the gradient by 5%.", "By Löwdin's projections, Cu1's d orbitals hold 9.73 electrons, and dxy + dx²−y² − (dxz + dyz)/2 − dz² is +0.01, with z along the axis of Vzz; Cu2's d orbitals hold 9.73 electrons, and dxy + dx²−y² − (dxz + dyz)/2 − dz² is +0.01, with z along the axis of Vzz; Cu3's d orbitals hold 9.68 electrons, and dxy + dx²−y² − (dxz + dyz)/2 − dz² is +0.01, with z along the axis of Vzz. These counts move charge from anions to cations, so they compare only between sites with like neighbours, and to about 0.03 electron. A positive imbalance makes Vzz more positive, but uneven p orbitals, which aren't counted, often outweigh it.", "At La, As, P1 and P2, a coarser mesh of k-points may change the gradient by up to a quarter, or by 0.04 × 10²¹ V/m² where it is small."]}, "run_times": {"this_property": ["r²SCAN single point with electric field gradients, 2 runs (10 atoms): 20 s (1,152 k-points) and 29 s (2,352 k-points) on 16 vCPUs (AMD EPYC).", "r²SCAN single point (10 atoms, 512 k-points): 45 s on 4 vCPUs (AMD EPYC).", "Together these used 16 vCPU-minutes."]}}